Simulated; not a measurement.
{"formula": "Ba2GaSbS5", "space_group": "Pnma", "property": "effective masses", "method": {"name": "r²SCAN+rVV10 without spin–orbit coupling or phonons, as the bare bands' conductivity masses, averaged over each edge's carriers at 300 K", "program": "The DFT code and BoltzTraP2 26.3.1", "known_error": "In our tests against HSE06 with spin–orbit coupling, r²SCAN's mean masses were 8% off for the electrons of 12 semiconductors and 13% off for the holes of nine, which were mostly too light."}, "notes": ["A carrier's mass is the harmonic mean over directions.", "The distance to the next band is the least at one k-point, among the states within 0.1 eV of the edge.", "Spin–orbit coupling on its heavy atoms can change the masses markedly.", "Coordinates of k are in the reciprocal axes of the conventional cell.", "The remaining notes are on the crystal's structure and ground state.", "The gap in r²SCAN+rVV10 is typically 20 to 30% too narrow, by our tests."], "values": {"electron_mass_mₑ": 0.6, "electron_masses_by_direction_mₑ": {"along b": 0.39, "along c": 0.71, "along a": 1.0}, "electron_density_of_states_mass_mₑ": 1.5, "effective_density_of_conduction_states_at_300_K_per_cm3": 4.6e+19, "conduction_bottom_at": "near k = (0.46, 0.46, 0)", "distance_to_the_next_conduction_band_eV": 0.0, "hole_mass_mₑ": 1.7, "hole_masses_by_direction_mₑ": {"along b": 0.69, "along a": 5.3, "along c": 13}, "hole_density_of_states_mass_mₑ": 6.8, "effective_density_of_valence_states_at_300_K_per_cm3": 4.4e+20, "valence_top_at": "near k = (0.46, 0.46, 0)", "distance_to_the_next_valence_band_eV": 0.0}, "structure": {"cell": {"a": 12.157, "b": 8.868, "c": 8.952}, "sites": [["Ba", "8d", 0.177, 0.0069, 0.1202], ["Ga", "4c", 0.4055, 0.25, 0.3286], ["Sb", "4c", 0.4772, 0.25, 0.9734], ["S", "4c", 0.008, 0.25, 0.967], ["S", "4c", 0.2254, 0.25, 0.3826], ["S", "4c", 0.2888, 0.25, 0.8808], ["S", "8d", 0.0543, 0.5509, 0.6727]], "relaxed_in": "r²SCAN+rVV10", "starting_structure": "a calculated one from the Materials Project"}, "ground_state": {"method": "r²SCAN+rVV10", "program": "dft", "energy_above_hull_meV_per_atom": 0, "magnetic_order": "none"}, "run_times": {"this_property": ["r²SCAN+rVV10 single point with band energies, 7 runs (36 atoms, 18 k-points): from 15 s (bands at 2 k-points) to 2.1 min (bands at 320 k-points) on 16 vCPUs (AMD EPYC), summing to 9.4 min.", "BoltzTraP2, band interpolation and Boltzmann transport (36 atoms, 9 bands, 608 irreducible k-points): 7 s on 4 vCPUs (Intel Xeon).", "Together these used 2.5 vCPU-hours."]}}